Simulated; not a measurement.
{"formula": "V2ZnAl", "space_group": "P4/mmm", "property": "relaxed structure and formation energy", "method": {"name": "r²SCAN", "program": "dft", "known_error": "On magnetic metals in our tests, it missed measured formation enthalpies by 0.08 eV per atom and volumes by 2% on average. Its competing phases and elements may have used any of our builds. Put on one zero, their energies agreed within 0.13 meV per atom in nine of ten, but about one magnetic run in fifty ended in another state."}, "notes": ["A learned potential took the relaxation's first steps, and DFT finished it. No distortion of lower symmetry was looked for, except any that an order of spins or orbitals brings, so the crystal may be unstable against one.", "In our tests the cohesive energies of 22 transition metals missed by 0.4 eV per atom on average, and a compound carries its elements' errors in proportion.", "The states at the Fermi level are averaged over about 0.1 eV.", "The formation energy is relative to bcc V, hcp Zn and fcc Al.", "Our list of phases has no other structure of this formula, so none was compared.", "r²SCAN can give a metal moments that are too large, or that the real one lacks, and can choose the wrong order.", "r²SCAN's large moments on V made several metals' volumes over 5% too large in our tests."], "caution": "Some of these results are doubtful; see the notes after them.", "structure": {"cell": {"a": 2.666, "c": 8.027}, "sites": [["V", "2g", 0, 0, 0.2525], ["Zn", "1c", 0.5, 0.5, 0], ["Al", "1d", 0.5, 0.5, 0.5]], "relaxed_in": "r²SCAN", "before_relaxation": {"source": "a calculated one from the Alexandria database", "space_group": "P4/mmm", "cell": {"a": 2.616, "c": 8.155}, "sites": [["V", "2g", 0, 0, 0.2527], ["Zn", "1c", 0.5, 0.5, 0], ["Al", "1d", 0.5, 0.5, 0.5]]}}, "values": {"formation_energy_eV_per_atom": -0.25, "energy_above_hull_meV_per_atom": 0, "cohesive_energy_eV_per_atom": 3.85, "band_gap_eV": 0.0, "states_at_fermi_level_per_eV_per_atom": 0.33, "unenhanced_sommerfeld_coefficient_mJ_per_K2_per_mol_of_atoms": 0.77, "density_g_per_cm3": 5.65, "volume_Å3_per_atom": 14.27, "magnetic_order": "antiferromagnetic", "kind_of_order_is_decided_in_this_method": true, "net_moment_μB_per_formula_unit": 0.0, "dimensions_of_bonding": 3, "is_polar": false, "nearest_neighbours_Å": {"Al–Al": 2.67, "V–V": 2.67, "Zn–Zn": 2.67}, "neighbours": {"V": "4 V at 2.67 Å, 4 Al at 2.74 Å and 4 Zn at 2.77 Å [cuboctahedron]", "Zn": "4 Zn at 2.67 Å and 8 V at 2.77 Å [cuboctahedron]", "Al": "4 Al at 2.67 Å and 8 V at 2.74 Å [cuboctahedron]"}, "lowest_mixture_of_other_formulas": [{"formula": "VAl", "space_group": "P2_1/m", "share_of_atoms": 0.417, "formation_energy_eV_per_atom": -0.351, "structure_is_from": "OQMD"}, {"formula": "V2Zn3", "space_group": "I4/mmm", "share_of_atoms": 0.417, "formation_energy_eV_per_atom": -0.134, "structure_is_from": "Alexandria"}, {"formula": "V3Al", "space_group": "Fm-3m", "share_of_atoms": 0.167, "formation_energy_eV_per_atom": -0.278, "structure_is_from": "our own calculations"}], "energy_above_that_mixture_meV_per_atom": -1}, "notes_on_the_results": {"notes": ["The hull is built from a list of measured and predicted phases of these elements, in the same method. Most of those were relaxed by a learned potential and then loosely by DFT, which in a few left the potential's cell as it was. Where a further search of such a phase's structure and magnetic order ended lower and lowers the hull, that result counts.", "In a separate calculation of its elastic constants at 0 K, a strain lowered the structure's energy, so it came out mechanically unstable. These values are for it undistorted."]}, "run_times": {"relaxation_and_ground_state": ["The learned potential PET-OMat, first guess at the structure, which DFT may not use (4 atoms): 8 s on 4 vCPUs (AMD EPYC).", "r²SCAN single point, 27 runs: from 5 s (4 atoms, 144 k-points, spin-polarised) to 17 s (8 atoms, 486 k-points, spin-polarised, light settings) on 4 vCPUs, summing to 4.1 min.", "r²SCAN relaxation, 2 runs (4 atoms, 726 k-points): 8 s (6 steps) and 10 s (7 steps) on 4 vCPUs (AMD EPYC).", "r²SCAN relaxation, 2 runs: 9 s (8 atoms, 384 k-points, spin-polarised, 6 steps) and 12 s (4 atoms, 3,888 k-points, 4 steps) on 16 vCPUs.", "r²SCAN single point with band energies (8 atoms, 768 k-points, bands at 198 k-points, spin-polarised): 9 s on 16 vCPUs (AMD EPYC).", "Together these used 26 vCPU-minutes."]}}